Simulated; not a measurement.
{"formula": "Ba3Mn2O6", "space_group": "I4/mmm", "property": "Bader charges", "method": {"name": "r²SCAN+U (U = 1.7 eV on Mn), with Bader's analysis of the density", "program": "our DFT code", "known_error": "In our tests on over 100 crystals, our DFT code's and VASP's mean charges of an element differed by 0.01 e in the median, and by about 0.3 e at most, in perchlorates, where our DFT code's match a calculation with all the electrons."}, "notes": ["Sites are numbered by element in the order of the structure's list, and are given only where an element's atoms differ by 0.05 e or more.", "A Bader charge is not an oxidation state: in a salt it's usually smaller, and in an alloy it also counts how the atoms share the space.", "Our own script averages the atoms' charges, and gives any maximum of the density on a bond between two like atoms of a non-metal or metalloid to those atoms.", "Electrons between the atoms, as in an electride, count as an atom's unless the density has a maximum there.", "The remaining notes are on the crystal's structure and ground state.", "r²SCAN+U can choose the wrong magnetic order, or give one to a crystal that really has none."], "caution": "The crystal's structure or ground state is in some doubt; see the notes after the results.", "values": {"mean_charges_e": {"Ba": 1.53, "Mn": 1.68, "O": -1.33}, "charges_of_unlike_sites_e": {"O1": -1.38, "O2": -1.3}, "mean_basin_volumes_Å3": {"Ba": 22.6, "Mn": 9.8, "O": 13.7}}, "structure": {"cell": {"a": 3.948, "c": 21.745}, "sites": [["Ba", "2a", 0, 0, 0], ["Ba", "4e", 0, 0, 0.1831], ["Mn", "4e", 0, 0, 0.3995], ["O", "4e", 0, 0, 0.3084], ["O", "8g", 0, 0.5, 0.0872]], "relaxed_in": "r²SCAN+U (U = 1.7 eV on Mn)", "starting_structure": "a calculated one from the Alexandria database"}, "ground_state": {"method": "r²SCAN+U", "program": "our DFT code", "energy_above_hull_meV_per_atom": 56, "magnetic_order": "antiferromagnetic", "kind_of_order_is_decided_in_this_method": false}, "notes_on_the_results": {"notes": ["The remaining notes are on the crystal's structure and ground state.", "The Mn ions lie on a symmetry axis and, by a rough count from the net moment, may have their d level partly filled, and no run started from a Jahn–Teller distortion that alternates from ion to ion. So r²SCAN+U could have missed a gap that needs such a distortion, or an order of the orbitals or charges.", "The crystal comes out as a metal with its U, which suits insulators: a U favours moments, and an order of charges or orbitals that would open a gap can be missed."]}, "run_times": {"this_property": ["Our DFT code, r²SCAN+U single point with Bader charges (22 atoms, 400 k-points, spin-polarised): 50 s on 16 vCPUs (AMD EPYC)."]}}